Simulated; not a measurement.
{"formula": "YPSe3S", "space_group": "P-1", "property": "Seebeck coefficient against doping and temperature", "of": {"carriers": "electrons"}, "method": {"name": "Boltzmann equation at a constant relaxation time, on r²SCAN's bands with spin–orbit coupling and without rVV10", "program": "The DFT code and BoltzTraP2 26.3.1", "known_error": "In our only tests with gaps over 1 eV in r²SCAN, on three oxides and TiCoSb, whose gaps reach 2.2 eV, it fell short of all 14 measured coefficients, typically by a third."}, "notes": ["BoltzTraP2 interpolated the bands from 277 k-points that symmetry leaves distinct, and misses further points near the edges by about 1 meV.", "Each mass is that of one parabolic band with as many electrons and the same conductivity or Seebeck coefficient.", "The values without an axis are for grains of all orientations side by side. In so low a symmetry the axes are the conductivity's principal ones, which are found anew at each doping and temperature.", "While one sign of carrier conducts, the coefficient depends on how the relaxation time changes with energy, and not on its length. The second set of values has scattering in proportion to the density of states, which in doped crystals missed measurements by more, nearly always falling short, and sometimes had the wrong sign.", "The highest power factor is sought among the dopings of 10¹⁷ to 10²¹ per cm³ that give the coefficient the carriers' own sign, and leave the Fermi level within 0.5 eV of the gap.", "Doping only moves the Fermi level in the static crystal's bands, which is crude at 10²¹ per cm³. Phonon drag and polarons are left out, and whether the crystal can be so doped or so heated isn't calculated.", "The remaining notes are on the crystal's structure and ground state.", "The gap in r²SCAN+rVV10 is typically 20 to 30% too narrow, by our tests."], "caution": "Some of these results are doubtful; see the notes after them.", "values": {"net_doping_per_cm3": [1e+18, 1e+19, 1e+20, 1e+21], "seebeck_coefficient_microvolt_per_K": {"300 K": [-544, -347, -165, -45], "600 K": [-634, -437, -244, -84], "900 K": [-686, -488, -292, -117]}, "seebeck_coefficient_with_scattering_by_density_of_states_microvolt_per_K": {"300 K": [-481, -286, -116, -26], "600 K": [-582, -384, -196, -61], "900 K": [-640, -442, -248, -90]}, "seebeck_coefficient_by_axis_microvolt_per_K": {"best conducting": {"300 K": [-554, -357, -175, -54], "600 K": [-649, -451, -258, -96], "900 K": [-701, -503, -307, -128]}, "second": {"300 K": [-538, -342, -158, -26], "600 K": [-619, -421, -226, -58], "900 K": [-663, -464, -268, -91]}, "third": {"300 K": [-511, -314, -126, -47], "600 K": [-596, -398, -206, -69], "900 K": [-650, -452, -258, -91]}}, "conductivity_over_relaxation_time_1e18_per_ohm_m_s": {"300 K": [0.031, 0.31, 2.9, 21], "600 K": [0.026, 0.26, 2.5, 20], "900 K": [0.023, 0.23, 2.3, 19]}, "conductivity_over_relaxation_time_by_axis_1e18_per_ohm_m_s": {"best conducting": {"300 K": [0.049, 0.49, 4.7, 41], "600 K": [0.045, 0.45, 4.5, 41], "900 K": [0.043, 0.43, 4.3, 40]}, "second": {"300 K": [0.036, 0.36, 3.3, 18], "600 K": [0.028, 0.28, 2.6, 17], "900 K": [0.022, 0.22, 2.1, 15]}, "third": {"300 K": [0.009, 0.088, 0.7, 2.9], "600 K": [0.0055, 0.055, 0.49, 2.8], "900 K": [0.0041, 0.041, 0.38, 2.6]}}, "undoped_seebeck_coefficient_microvolt_per_K": {"900 K": -291}, "undoped_seebeck_coefficient_with_scattering_by_density_of_states_microvolt_per_K": {"900 K": -681}, "undoped_seebeck_coefficient_by_axis_microvolt_per_K": {"best conducting": {"900 K": -229}, "second": {"900 K": -798}, "third": {"900 K": 417}}, "undoped_conductivity_over_relaxation_time_1e18_per_ohm_m_s": {"900 K": 0.00016}, "undoped_conductivity_over_relaxation_time_by_axis_1e18_per_ohm_m_s": {"best conducting": {"900 K": 0.00031}, "second": {"900 K": 0.00012}, "third": {"900 K": 5.5e-05}}, "undoped_carriers_of_each_sign_per_cm3": {"900 K": 4500000000000000.0}, "fermi_level_above_the_conduction_band_bottom_eV": {"300 K": [-0.1, -0.04, 0.03, 0.2], "600 K": [-0.26, -0.14, -0.01, 0.19], "900 K": [-0.44, -0.26, -0.07, 0.18]}, "conductivity_mass_in_electron_masses": {"300 K": [0.9, 0.9, 0.97, 1.4], "600 K": [1.1, 1.1, 1.1, 1.4], "900 K": [1.2, 1.2, 1.2, 1.4]}, "seebeck_mass_in_electron_masses": {"300 K": [1.5, 1.5, 1.5, 1.5], "600 K": [1.5, 1.5, 1.5, 1.5], "900 K": [1.5, 1.5, 1.5, 1.4]}, "highest_power_factor_over_relaxation_time_1e10_W_per_m_K2_s": {"300 K": 7.9, "600 K": 18, "900 K": 28}, "doping_at_that_power_factor_per_cm3": {"300 K": 1e+20, "600 K": 3e+20, "900 K": 5e+20}, "seebeck_coefficient_at_that_power_factor_microvolt_per_K": {"300 K": -151, "600 K": -156, "900 K": -159}, "gap_of_these_bands_eV": 1.8}, "structure": {"cell": {"a": 6.612, "b": 6.849, "c": 7.009, "alpha": 83.98, "beta": 87.41, "gamma": 83.88}, "sites": [["Y", "2i", 0.2085, 0.2059, 0.0681], ["P", "2i", 0.3083, 0.7673, 0.7967], ["Se", "2i", 0.0928, 0.0353, 0.7312], ["Se", "2i", 0.1133, 0.532, 0.7531], ["Se", "2i", 0.3833, 0.7647, 0.104], ["S", "2i", 0.438, 0.2462, 0.3716]], "relaxed_in": "r²SCAN+rVV10", "starting_structure": "a calculated one from the Open Quantum Materials Database"}, "ground_state": {"method": "r²SCAN+rVV10", "program": "dft", "energy_above_hull_meV_per_atom": 11, "magnetic_order": "none"}, "notes_on_the_results": {"notes": ["The bands have a gap of 1.80 eV, against a gap of 1.82 eV without spin–orbit coupling.", "Within 0.3 eV of their bottom, the conduction bands have minima at a point near k = (0.07, 0.02, 0.3) (2 valleys). Here k is in the reciprocal axes of the conventional cell. Valleys with a barrier of under 15 meV between them count as one.", "The undoped values hang on the gap, and the coefficient above all on the assumption that electrons and holes have the same relaxation time. At 900 K they hold only for a perfect crystal, since a real one's defects can outnumber so few carriers. At 900 K the coefficient can be tens of μV/K off, since the sums count no state over 18 kT from the Fermi level. At 300 and 600 K the gap is too wide for the sums to give them.", "The remaining notes are on the crystal's structure and ground state.", "Another structure of this formula, one from OQMD in space group P-1 too but with its atoms arranged differently, lies 10 meV per atom below the crystal."]}, "run_times": {"this_property": ["r²SCAN single point (12 atoms, 36 k-points): 13 s on 4 vCPUs (AMD EPYC).", "r²SCAN single point (12 atoms, 140 k-points): 11 s on 16 vCPUs (AMD EPYC).", "r²SCAN single point with band energies, 2 runs (12 atoms, 36 k-points): 8 s (bands at 53 k-points) and 17 s (bands at 125 k-points) on 16 vCPUs (AMD EPYC).", "r²SCAN single point with band energies (12 atoms, 36 k-points, bands at 30 k-points): 19 s on 4 vCPUs (AMD EPYC).", "r²SCAN+SOC single point with band energies, 3 runs (12 atoms, 36 k-points): from 27 s (bands at 21 k-points) to 1.9 min (bands at 221 k-points) on 16 vCPUs (Intel Xeon), summing to 3.2 min.", "BoltzTraP2, band interpolation and Boltzmann transport (12 atoms, 11 bands, 277 irreducible k-points): 5 s on 4 vCPUs (Intel Xeon).", "BoltzTraP2, band interpolation and search for valleys (12 atoms, 11 bands, 277 irreducible k-points): 3 s on 4 vCPUs (Intel Xeon).", "Together these used 64 vCPU-minutes."]}}